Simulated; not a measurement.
{"material": "amorphous Ta₈₄Hf₁₆ oxide", "family": "optical oxide films and glasses", "design": {"base": "Ta", "second": "Hf", "second_percent": 16, "third": null, "third_percent": 0, "fourth": null, "fourth_percent": 0}, "nominal_atomic_percent": {"Hf": 4.68, "O": 70.76, "Ta": 24.56}, "method": "One cell of this glass, which learned potentials quenched from the melt and DFT then relaxed. One cell's values scatter about the glass's. Springs kept the hot anions from pairing. So fast a quench leaves more disorder than a real glass has, and the composition may really crystallise or unmix. VASP then calculated the cells in r²SCAN+rVV10 at one k-point, without spin. A learned potential proposes how the ions follow a strain or a field, and directions in which it slides are pinned. That can leave one cell's modulus a fifth too high. The moduli are Voigt's averages, an upper bound. Neighbours are counted within 1.32 times the cation's usual distance to its three nearest anions, and their means are over the cations. The mean bond length averages each kind of bond's median. The formation energy is from the elements' crystals and molecules, with no correction. The electrons' responses are plain r²SCAN's. The spectrum is of independent electrons on a finer mesh, with the empty bands raised by HSE06's shift. Tauc's line is fitted where α is 30,000 to 200,000 per cm, and no gap is given where it ends well below the cells' lowest transitions. The index is at 633 nm, from ε∞ in a finite field, with that spectrum's dispersion.", "check_against_measurements": {"summary": "Against measurements on dense films and bulk glasses of oxides and oxynitrides, this method's mean error, and its root-mean-square error in a change, were: density 1% low and 5% (45 cases); Young's modulus 18% low and 21% (29 cases); index 1% high and 3% (34 cases); dielectric constant κ 3% low and 37% (76 cases); Tauc gap 13% low and 23% (31 cases, and 1 with no value). Over amorphous materials of all sorts, they were 1% high and 2% for 50 bond lengths, and 1% high and 13% for 53 coordination numbers. No formation energy or thermal conductivity was compared.", "properties": {"density": {"bar": "met", "least_change_taken_as_resolved": "12%"}, "Young's modulus": {"bar": "missed, with an error in a change of 21% (23% among films), against a bar of 11% and 64% for predicting no change", "least_change_taken_as_resolved": "26%"}, "refractive index": {"bar": "missed, with an error in a change of 4.1% among films, against a bar of 3.5% and 19% for predicting no change", "least_change_taken_as_resolved": "7%"}, "dielectric constant κ": {"bar": "missed, with an error in a change of 37% (45% among films), against a bar of 15% and 90% for predicting no change", "least_change_taken_as_resolved": "57%"}, "Tauc gap": {"bar": "missed, with an error in a change of 23%, against a bar of 9% and 39% for predicting no change", "least_change_taken_as_resolved": "26%"}, "mean bond length": {"bar": "missed, with an error in a change of 2.7% among films, against a bar of 2% and 22% for predicting no change", "least_change_taken_as_resolved": "4%"}, "mean coordination number": {"bar": "missed, with an error in a change of 13% (15% among films), against a bar of 10% and 69% for predicting no change", "least_change_taken_as_resolved": "17%"}}}, "atoms_in_the_cell": {"Hf": 4, "O": 68, "Ta": 24}, "density_g_per_cm3": 7.724, "youngs_modulus_gpa": 106.16, "mean_coordination": 5.714, "mean_bond_length_angstrom": 1.98, "formation_energy_ev_per_atom": -3.116, "bulk_modulus_gpa": 89.765, "shear_modulus_gpa": 40.74, "failures": [], "structure_from_the_learned_potential": {"cubic_cell_side_angstrom": 11.004, "positions_angstrom": {"Hf": [[4.786, 8.498, 5.77], [10.848, 0.337, 3.297], [2.075, 9.202, 10.14], [9.442, 1.901, 5.944]], "O": [[4.556, 7.604, 4.057], [4.975, 7.297, 1.503], [8.587, 9.073, 7.316], [9.102, 7.797, 4.484], [7.391, 4.776, 7.983], [2.822, 8.821, 0.84], [0.714, 7.898, 9.067], [0.266, 9.104, 0.304], [2.564, 6.302, 1.892], [2.772, 1.118, 7.158], [3.383, 9.945, 5.325], [4.517, 1.65, 5.049], [1.889, 1.084, 3.855], [0.428, 4.669, 5.319], [3.725, 10.277, 9.417], [6.012, 2.993, 6.583], [0.017, 6.245, 3.116], [9.483, 10.584, 1.791], [10.457, 2.174, 4.066], [7.745, 2.521, 4.759], [9.267, 4.07, 9.899], [0.708, 0.705, 1.456], [7.869, 0.647, 6.609], [0.49, 1.838, 6.233], [1.221, 10.015, 7.171], [6.365, 8.019, 10.493], [6.702, 3.251, 10.783], [4.13, 1.632, 2.274], [0.964, 10.983, 9.704], [7.415, 1.391, 1.496], [0.187, 5.496, 7.931], [1.405, 2.444, 8.972], [6.181, 0.395, 3.846], [6.037, 3.526, 2.474], [5.298, 0.78, 7.173], [6.319, 6.923, 6.232], [8.91, 0.194, 4.125], [9.153, 6.749, 9.19], [9.042, 4.907, 4.292], [9.339, 9.722, 9.845], [5.366, 6.165, 8.466], [4.117, 2.399, 8.85], [3.132, 7.637, 9.308], [1.321, 4.09, 0.224], [6.358, 4.863, 4.879], [4.191, 4.494, 7.026], [3.927, 9.932, 2.784], [8.721, 3.786, 1.836], [5.397, 8.896, 7.776], [8.68, 7.703, 0.779], [6.651, 9.222, 5.317], [9.435, 1.375, 10.642], [2.714, 3.23, 5.566], [9.434, 3.49, 7.03], [2.003, 8.176, 3.793], [0.581, 7.333, 6.119], [9.967, 0.748, 7.844], [2.497, 5.211, 8.867], [0.326, 9.99, 4.634], [7.224, 6.145, 2.452], [6.937, 9.321, 2.194], [2.953, 7.639, 6.664], [1.393, 3.856, 2.895], [3.942, 3.584, 0.2], [0.022, 6.333, 0.367], [9.006, 6.321, 6.528], [6.888, 0.077, 9.124], [5.194, 1.013, 10.912]], "Ta": [[2.495, 3.651, 9.872], [1.149, 3.102, 4.602], [10.283, 6.18, 4.872], [6.8, 7.669, 1.355], [1.037, 5.377, 1.731], [8.467, 2.967, 0.209], [10.619, 10.972, 0.171], [3.46, 8.024, 2.507], [7.413, 4.507, 3.375], [10.034, 7.678, 10.535], [4.038, 2.562, 6.801], [5.263, 2.572, 1.013], [7.697, 0.003, 2.682], [1.638, 6.718, 7.923], [1.625, 8.941, 5.505], [4.979, 0.587, 9.09], [6.467, 1.359, 5.529], [3.673, 0.515, 3.687], [7.93, 7.977, 5.918], [1.067, 0.805, 7.796], [5.986, 5.043, 6.806], [8.536, 10.602, 8.381], [9.306, 5.022, 8.182], [5.039, 7.772, 9.157]]}}, "structure_relaxed_by_dft": {"cubic_cell_side_angstrom": 10.972, "positions_angstrom": {"Hf": [[4.8, 8.481, 5.733], [10.816, 0.344, 3.284], [2.041, 9.158, 10.09], [9.421, 1.871, 5.917]], "O": [[4.588, 7.58, 4.016], [4.952, 7.231, 1.433], [8.573, 9.073, 7.302], [9.109, 7.793, 4.469], [7.361, 4.76, 7.992], [2.809, 8.757, 0.811], [0.667, 7.877, 9.016], [0.264, 9.082, 0.317], [2.569, 6.257, 1.868], [2.805, 1.067, 7.184], [3.383, 9.937, 5.294], [4.495, 1.662, 5.05], [1.884, 1.084, 3.835], [0.457, 4.658, 5.303], [3.759, 10.153, 9.427], [5.991, 3.02, 6.559], [0.035, 6.218, 3.106], [9.438, 10.553, 1.793], [10.421, 2.187, 4.042], [7.712, 2.533, 4.708], [9.26, 4.028, 9.857], [0.68, 0.758, 1.438], [7.83, 0.664, 6.621], [0.505, 1.791, 6.186], [1.235, 9.953, 7.156], [6.367, 8.087, 10.468], [6.675, 3.251, 10.735], [4.111, 1.64, 2.275], [0.963, 10.95, 9.674], [7.366, 1.375, 1.496], [0.185, 5.478, 7.909], [1.388, 2.431, 8.919], [6.12, 0.396, 3.839], [6.009, 3.519, 2.482], [5.295, 0.812, 7.169], [6.294, 6.939, 6.228], [8.88, 0.21, 4.142], [9.098, 6.715, 9.156], [9.039, 4.884, 4.286], [9.317, 9.66, 9.817], [5.364, 6.222, 8.471], [4.095, 2.396, 8.856], [3.081, 7.607, 9.23], [1.271, 4.03, 0.224], [6.363, 4.886, 4.896], [4.165, 4.513, 7.046], [3.907, 9.892, 2.741], [8.712, 3.76, 1.823], [5.402, 8.909, 7.744], [8.647, 7.656, 0.781], [6.657, 9.228, 5.289], [9.34, 1.312, 10.543], [2.696, 3.198, 5.597], [9.401, 3.476, 6.977], [2.015, 8.125, 3.773], [0.592, 7.311, 6.106], [9.951, 0.745, 7.804], [2.477, 5.197, 8.874], [0.335, 9.956, 4.605], [7.203, 6.112, 2.467], [6.903, 9.274, 2.233], [2.975, 7.615, 6.607], [1.43, 3.845, 2.886], [3.921, 3.611, 0.221], [0.044, 6.336, 0.34], [8.975, 6.303, 6.506], [6.858, 0.092, 9.128], [5.144, 1.007, 10.892]], "Ta": [[2.475, 3.628, 9.852], [1.16, 3.081, 4.575], [10.274, 6.161, 4.865], [6.783, 7.634, 1.357], [1.025, 5.351, 1.707], [8.436, 2.94, 0.2], [10.57, 10.932, 0.171], [3.465, 7.97, 2.475], [7.4, 4.472, 3.399], [9.988, 7.668, 10.482], [4.029, 2.568, 6.817], [5.239, 2.582, 1.019], [7.66, 10.962, 2.692], [1.648, 6.705, 7.894], [1.639, 8.911, 5.48], [4.956, 0.565, 9.08], [6.439, 1.378, 5.516], [3.678, 0.497, 3.679], [7.931, 7.97, 5.9], [1.075, 0.793, 7.769], [5.961, 5.071, 6.823], [8.509, 10.598, 8.372], [9.286, 4.997, 8.155], [5.008, 7.835, 9.162]]}}, "run_times": ["melt and quench on the learned potential PET-MAD-S 1.6, 6 runs (96 to 99 atoms): 4,133 to 4,806 s each on 4 vCPUs (Intel Xeon).", "r²SCAN+rVV10 relaxation in VASP, 6 runs (96 to 99 atoms): 337 to 1,042 s each on 16 vCPUs (AMD EPYC, Intel Xeon).", "r²SCAN response to a field in VASP, 4 runs (96 to 99 atoms): 1,087 to 3,330 s each on 16 vCPUs (AMD EPYC, Intel Xeon).", "r²SCAN+rVV10 force constants in VASP, 4 runs (96 to 99 atoms): 435 to 948 s each on 16 vCPUs (AMD EPYC, Intel Xeon).", "r²SCAN+rVV10 elastic constants in VASP, 6 runs (96 to 99 atoms): 820 to 8,227 s each on 16 vCPUs (AMD EPYC, Intel Xeon).", "HSE06 levels in VASP, 4 runs (96 to 99 atoms): 189 to 361 s each on 16 vCPUs (AMD EPYC, Intel Xeon).", "r²SCAN optical spectrum in VASP, 4 runs (96 to 99 atoms): 473 to 809 s each on 16 vCPUs (AMD EPYC, Intel Xeon)."]}